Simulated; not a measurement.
{"formula": "MgTa2Ir3Sb3", "space_group": "Cc", "property": "point defect", "of": {"defect": "C on Sb's site", "site": ["Sb", "4a", 0.2508, 0.2468, 0.2578]}, "method": {"name": "HSE06 supercell at one k-point, with the atoms held where r²SCAN left them after a search in PBEsol, and corrected for its size", "program": "VASP 6.6.1, with our DFT code for the band gap and the permittivities, and pydefect 0.10.1 for the correction"}, "notes": ["Only the nearest neighbours are listed, so longer bonds may be left out."], "caution": "Some of these results are doubtful; see the notes after them.", "structure": {"cell": {"a": 7.608, "b": 13.17, "c": 7.614, "beta": 109.51}, "sites": [["Mg", "4a", 0, 0.0856, 0], ["Ta", "4a", 0.0027, 0.2517, 0.5052], ["Ta", "4a", 0.0048, 0.4168, 0.0051], ["Ir", "4a", 0.3644, 0.4065, 0.1145], ["Ir", "4a", 0.3721, 0.2402, 0.6373], ["Ir", "4a", 0.3969, 0.0833, 0.1368], ["Sb", "4a", 0.2417, 0.0774, 0.7565], ["Sb", "4a", 0.2508, 0.2468, 0.2578], ["Sb", "4a", 0.2662, 0.4198, 0.7488]], "relaxed_in": "r²SCAN", "starting_structure": "a calculated one from the Open Quantum Materials Database"}, "values": {"host_band_gap_eV": 1.52, "stable_charges": [3, 2, 0, -1], "transition_levels": [{"charges": "+3/+2", "above_valence_band_eV": null, "below_conduction_band_eV": null}, {"charges": "+2/0", "above_valence_band_eV": null, "below_conduction_band_eV": null}, {"charges": "0/-1", "above_valence_band_eV": 0.64, "below_conduction_band_eV": 0.89}]}, "ground_state": {"method": "r²SCAN", "program": "our DFT code", "energy_above_hull_meV_per_atom": 0, "magnetic_order": "none"}, "notes_on_the_results": {"notes": ["Charges from +3 to −1 were calculated, in a supercell of 54 atoms whose images lie 9.8 Å apart. There, at one mean-value k-point, away from Γ, VASP relaxed 18 defect structures with PBEsol, and then, with r²SCAN, the best at each charge that the defect held. A relaxation stops, often at its first step in the second functional, once it is predicted to gain under 4 meV more in the first or 8 meV in the second, and that gain is counted. One that runs out of steps may have up to 50 meV left. The size correction (after Kumagai and Oba) uses a static permittivity of 22 to 23 by axis. Of three sites it is on the one that is lowest at a charge of −1, by 0.13 and 0.40 eV in PBEsol. Its other charges were started only there, and on another site its levels may differ.", "VASP then ran HSE06 on five of the defect's structures and on the perfect cell, with the atoms held. Those are the states that were stable in r²SCAN or might become so, and the hybrid hasn't tested any other charge. The valence-band top is the perfect cell's highest level, moved by r²SCAN's step from its k-point to the true top, and the gap of 1.5 eV is HSE06's by our DFT code. These values leave out spin–orbit coupling, which narrows the ground state's gap by 0.10 eV.", "A carrier that is widely spread in r²SCAN isn't shown to be localised in the hybrid. In so small a cell its exchange with itself and the size correction then make its level too deep, so that isn't settled.", "As the Fermi level rises through the gap, the defect's charge goes from +3 to +2, then 0, then −1. (+3/+2) isn't settled, and came out 0.07 eV above the valence-band top and 1.45 eV below the conduction-band bottom. (+2/0) isn't settled, and came out 0.14 eV above the valence-band top and 1.38 eV below the conduction-band bottom. It takes more than one electron at once (negative U), and there the charge +1 lies 0.39 eV higher. (0/−1) lies 0.64 eV above the valence-band top and 0.89 eV below the conduction-band bottom.", "Counting from the valence-band top, the study from r²SCAN's energies, in the same gap, has (0/−1) at 0.74 eV.", "At a charge of −1, it has 2 Ir at 1.91 to 1.96 Å, 1 Mg at 2.31 Å and 4 Ta at 3.13 to 3.27 Å, where Sb had 4 Ir at 2.64 to 2.72 Å, 2 Mg at 3.08 Å and 4 Ta at 3.08 to 3.14 Å (of which 1 Mg is now 3.43 Å away and 2 Ir are now 3.49 Å away), and lies 1.0 Å off the site. At a charge of 0, with one unpaired electron and 81% of the atoms' spin on six Ta and two Ir, it has 2 Ir at 1.90 to 1.93 Å, 1 Mg at 2.29 Å and 4 Ta at 3.15 to 3.30 Å, where Sb had 4 Ir at 2.64 to 2.72 Å, 2 Mg at 3.08 Å and 4 Ta at 3.08 to 3.14 Å (of which 1 Mg is now 3.72 Å away and 2 Ir are now 3.50 Å away), and lies 1.0 Å off the site. At a charge of +2, with one unpaired electron and 63% of the atoms' spin on three Ta and one Ir, it has 2 Ir at 1.90 to 1.97 Å, 2 Ta at 2.34 to 3.06 Å and 2 Mg at 3.09 to 3.28 Å, where Sb had 4 Ir at 2.64 to 2.72 Å, 2 Mg at 3.08 Å and 4 Ta at 3.08 to 3.14 Å (of which 2 Ta are now 3.38 to 4.02 Å away and 2 Ir are now 3.33 to 3.51 Å away), and lies 0.9 Å off the site. At a charge of +3, it has 2 Ir at 1.90 to 1.95 Å, 2 Ta at 2.35 to 3.06 Å and 1 Mg at 3.10 Å, where Sb had 4 Ir at 2.64 to 2.72 Å, 2 Mg at 3.08 Å and 4 Ta at 3.08 to 3.14 Å (of which 1 Mg is now 3.34 Å away, 2 Ta are now 3.40 to 4.02 Å away and 2 Ir are now 3.33 to 3.46 Å away), and lies 0.9 Å off the site.", "At a charge of +3 a carrier has a wide orbital, which in so small a cell gains up to 0.12 eV too much by exchange with itself, so it may be bound that much less.", "This method has missed carriers that trap themselves on low-spin Co in its oxides, so it may miss one on Ir here, and a level near a band edge may in truth be deeper. That near the valence-band top, and at so high a charge, (+3/+2) and (+2/0) may not lie in the gap at all, given the error of the correction for the cell's size.", "The remaining notes are on the crystal's structure and ground state.", "Without spin–orbit coupling, a narrow gap in r²SCAN of a compound of Sb, Te, Hg or Tl can be too wide as well as too narrow."], "on_the_method": {"known_error": "Only two deep acceptors' levels were checked, which were 0.06 and 0.13 eV deeper than measured."}}, "run_times": {"this_property": ["Our DFT code, r²SCAN single point (18 atoms, 3×3×3 k-mesh): 22 s on 4 vCPUs (Intel Xeon).", "Our DFT code, HSE06 single point with band energies (18 atoms, 36 k-points, bands at 2 k-points): 4.2 min on 16 vCPUs (Intel Xeon).", "Our DFT code, r²SCAN single point with band energies (18 atoms, 63 k-points, bands at 4 k-points): 38 s on 4 vCPUs (Intel Xeon).", "Our DFT code, r²SCAN DFPT Γ-point phonons, permittivity and Born charges with their ground state (18 atoms, 4×4×4 k-mesh, further k-points of its own for the field's response): 5.5 min on 16 vCPUs (Intel Xeon).", "pydefect, finite-size charge corrections, 24 runs: 2 to 4 s each on 4 vCPUs (AMD EPYC), summing to 61 s.", "Its runs, timed or not, include those on the perfect crystal, and the semilocal search for the defect's structures."]}}